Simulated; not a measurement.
{"formula": "Ca6Au3Zn", "space_group": "P2_1/m", "property": "orbital make-up of the electronic states", "method": {"name": "r²SCAN, with Löwdin's projections of the states", "program": "our DFT code", "known_error": "In our tests on 61 crystals, our DFT code and VASP agreed within 0.05 eV on a centre and 1 point on a share nine times in ten, but another choice of orbitals often changes a share by 10 to 60% of itself, and typically moves a centre by 0.1 eV, or by 0.3 for an early metal's d and 0.7 for a metal's p."}, "notes": ["Our DFT code projects the states on free atoms' orbitals, made orthogonal by Löwdin's method, and our own script averages over energy, so counts and shares are approximate.", "A shell's centre is the mean energy of the middle 80% of its filled states, over all its element's atoms, and its marks are the means around their 10% and 90% points. Its count includes its share of the bonds, so a formally empty shell has one too.", "In our tests against measurement (in arXiv:1505.05245 and arXiv:2007.11150), r²SCAN put the d states of Zn and Cd 1.6 to 3.2 eV too high.", "Energies are from the Fermi level, and states are counted down to −12 eV, or −17 for Zn 3d. A shell may have gaps between its marks, so its centre is a mean and needn't be a level. Weight in a distant band can pull a mark far out, and the centre too.", "Densities of states are of both spins, and are converged to about 5%, except beside narrow peaks and in dips. Those at the Fermi level are averaged over about 0.1 eV, so beside a steep edge they take in its tail.", "The empty d shell of Ca is projected on for the shares, and not for the counts.", "The d shell of Ca is wide enough to take in part of the neighbours' states, so its weight at the Fermi level can be too high.", "These states are calculated without spin–orbit coupling, which would split Au 5d."], "caution": "Some of these results are doubtful; see the notes after them.", "structure": {"cell": {"a": 10.932, "b": 4.39, "c": 12.986, "beta": 110.87}, "sites": [["Ca", "2e", 0.0249, 0.25, 0.3886], ["Ca", "2e", 0.0744, 0.25, 0.9094], ["Ca", "2e", 0.3945, 0.25, 0.573], ["Ca", "2e", 0.658, 0.25, 0.9033], ["Ca", "2e", 0.6595, 0.25, 0.2018], ["Ca", "2e", 0.7533, 0.25, 0.6754], ["Au", "2e", 0.1431, 0.25, 0.1639], ["Au", "2e", 0.3989, 0.25, 0.9653], ["Au", "2e", 0.802, 0.25, 0.4636], ["Zn", "2e", 0.4144, 0.25, 0.285]], "relaxed_in": "r²SCAN", "starting_structure": "a calculated one from the Alexandria database"}, "values": {"filled_shells": {"Au 5d": {"electrons_per_atom": 9.9, "centre_eV": -4.87, "lower_mark_eV": -5.3, "upper_mark_eV": -4.3}, "Zn 3d": {"electrons_per_atom": 10.0, "centre_eV": -7.37, "lower_mark_eV": -7.4, "upper_mark_eV": -7.3}}, "states_at_the_fermi_level_per_eV_per_atom": 0.62, "mean_states_per_eV_per_atom_in_ranges_from_the_fermi_level": {"−1.5 to 0 eV": 0.47, "−0.3 to 0 eV": 0.6, "0 to 0.3 eV": 0.64, "0 to 1.5 eV": 0.85}, "shares_at_the_fermi_level_percent": {"Ca 3d": 50, "Au 5d": 2, "the rest": 48}, "states_at_the_fermi_level_per_eV_per_atom_of_its_element": {"Ca 3d": 0.52, "Au 5d": 0.032, "Zn 3d": 0.006}}, "ground_state": {"method": "r²SCAN", "program": "our DFT code", "energy_above_hull_meV_per_atom": 79, "magnetic_order": "none"}, "notes_on_the_results": {"notes": ["Within 1.5 eV of the Fermi level the density of states, per eV and atom and averaged over about 0.1 eV, is highest (1.22) at +1.05 eV. Within 1.5 eV of the Fermi level it is lowest (0.36) at −1.10 eV.", "The rest of the states lies in shells that aren't named, such as most elements' outer s, or in no orbital, as between the atoms. At the Fermi level it is so large that the named shells are a poor description. Most metals' empty p shells aren't projected on, so their neighbours' counts and shares take in part of that weight."]}, "run_times": {"this_property": ["Our DFT code, r²SCAN single point with density of states, 2 runs (20 atoms, 96 k-points, 630-point k-mesh for the density of states): 70 to 80 s each on 16 vCPUs (AMD EPYC).", "Of these, the runs added for the analysis of the shells (methods run: r²SCAN) used 19 vCPU-minutes.", "Of these, the runs added for the analysis of the Fermi level (methods run: r²SCAN) used 21 vCPU-minutes.", "A calculation may also rest on runs that weren't added for it."]}}